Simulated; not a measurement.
{"property": "capture of carriers at a defect's level", "host": "silicon", "formula": "Si", "space_group": "Fd-3m", "defect": "Co on a site of Si", "symbol": "Co_Si", "level": "(-1/-2)", "series": ["Capture at the levels of Co_Si in silicon", "Capture at the (-1/-2) level of Co_Si in silicon, alone and with a neighbouring defect", "Capture at the (-1/-2) level of defects on a site of Si in silicon", "Capture at the (-1/-2) level of Co on a group-IV site, in several hosts"], "method": "Every value is calculated by DFT, and not measured, in our plane-wave PAW DFT code. Each is under its method's name: the screened hybrid HSE06; DD-r²SCAN, which is r²SCAN with a share of 1/ε∞ = 0.089 of unscreened exact exchange; the middle-range hybrid HISS; or plain r²SCAN, whose gap is too narrow. The cell has 216 sites, on r²SCAN's lattice, with a shifted 2×2×2 k-mesh and smooth cutoffs centred on 390 eV (HSE06 and HISS) and 510 eV (DD-r²SCAN and r²SCAN). Each charge's start came from a search of many sites, shapes and spins in r²SCAN and HSE06. HSE06 relaxed those starts. To find two states that a downhill path joins, one charge's structure is then given the other charge and relaxed. Each method relaxed both states at those spins, and followed each along the line through the minima, with closed shells kept unpolarised. Lower electronic states were searched for at both minima's structures, and not at the other points. The points take a looser SCF tolerance than the default, which moved a test's energy by under 0.2 meV. Where the carrier leaves its orbital on the defect, the difference of the two curves is extended as a straight line. Levels have Kumagai and Oba's correction (Phys. Rev. B 89, 195205), and count from that method's own band edges. Cross-sections follow Alkauskas, Yan and Van de Walle (Phys. Rev. B 90, 075202), on each method's anharmonic curves. All take HSE06's electron–phonon coupling with the bands within 26 meV of the edge, uncorrected for the cell's charge, and a point charge's Sommerfeld factor at HSE06's harmonic mean mass. That analysis is by our own code. There is no spin–orbit coupling, dispersion term, vibrational entropy or narrowing of the gap by vibrations.", "lab_check": {"result": "This kind missed most of the marks that were set before it was compared with measurements. Only its levels passed. The figures are HSE06's, mostly for Si, Ge and GaN, and no gate oxide or silicon nitride was checked.", "levels": "Passed in HSE06 and DD-r²SCAN, and missed in the other two. 55 of 57 were found, and missed by 0.13 eV on average (10% of the gap), and by up to 0.67. DD-r²SCAN's missed by 0.13, HISS's by 0.18 and r²SCAN's by 0.28. Differences within a host missed by 0.14 eV, which is 90% of their mean size, though those over 0.2 eV had the right sign in 93% of pairs. The only three in oxides (Ga₂O₃ and ZnO) were all about 0.4 eV too shallow (34 to 71% of their depth). HSE06's gaps of GaN and AlN are 8% too narrow, and the other hybrids' 5 to 16% too wide. Oxides' gaps may be further off.", "relaxation_energies": "Missed. 20 were too large by 0.17 eV on average (53% of the measured mean), as an offset and not a factor, and the other hybrids' were larger still. In GaN about 0.07 eV of that comes from how the measured ones are defined. Changes within a host were good to 28%, and those over 0.1 eV had the right sign in 96% of pairs. Ten phonon energies were 37% too low, largely as they leave out the ions beyond the cell.", "light": "Missed. All 16 energies were too low, by 0.45 eV on average (17%; DD-r²SCAN's missed by 12% and HISS's by 11%) and by up to 1.3 in ZnO, though changes over 0.2 eV within a host all had the right sign. Ten widths in GaN were within 11% on average, but their order was unreliable.", "cross_sections": "Missed badly. 30 of 44 got a value. The 16 that release under three times their relaxation energy were off by a median factor of 10, and by up to 10⁵. The other 14 were off by a median factor of about 6,000, and by up to 10¹⁰ or more, nearly all too low, as were all 7 at attractive centres.", "barriers": "Missed. The cross-sections' own had a value for only 11, which missed by 0.02 eV on average, or as much as their size. Of the 16 classical barriers on the curves, 8 were under 0.1 eV, and the rest were 0.12 to 2.3 eV. So a high barrier or a small cross-section here doesn't show that the real capture is slow."}, "known_error": "A random sample, of 69 levels of 25 defects, was repeated in HSE06 in a cell about twice as large, at one k-point. In gaps over 2 eV the levels moved by 0.3% of the gap on average, the relaxation energies by 1.5% of their mean and the barriers by 5% of theirs. In narrower gaps those were 1.3%, 7% and 27%, the last mostly in a few cases. Cross-sections typically moved under twofold, but at worst by over 10⁵ (in Ge). By the later, fuller set of those repeats, about one in nine distances between the minima, and one in seven Huang–Rhys factors, moved by 10% or more. Searching 26 crossings in all coordinates changed their barriers by about 20% of their mean, and lowered 5 by over 0.1 eV. In a small cell, VASP's HSE06 repeated 172 sums of the two relaxation energies to 0.3% of their mean in the wider gaps, and to 0.5% in the narrower. In one more it ended in another electronic state, and was 55% higher. A barrier that rests on an extended curve is rough. Searching 47 defects again, with three times the random moves, found a state that was over 0.1 eV lower at 5 of their 154 stable charges (3%), all in oxides.", "definitions": "Q is the mass-weighted distance along the straight line from the higher charge's minimum (x = 0) to the lower's (x = 1). A charge's relaxation energy is its energy at the other's structure above its own minimum. Its phonon energy is from the cell's curvature along Q about that minimum, and its Huang–Rhys factor counts the phonons in its relaxation. A barrier on the curves is the least classical energy at which the two states meet, with the carrier at its band's edge. Tunnelling or a crossing off the line can make a real activation energy far lower, and a repulsive centre's field adds to it. Marcus's is (released − λ)²/4λ, for the mean relaxation energy λ, where the two are within twofold. A capture is inverted if it releases more than the final charge's relaxation energy. Light's energies are vertical ones, between the level and that band's edge. They're given where they lie in the gap and both charges keep the carrier on the defect, and don't show that it glows. A width is at half height, for a Gaussian. It takes one vibration along the line for all those in the cell, and so is narrower than they would give wherever soft and stiff ones both take part. A cross-section is for direct capture by many phonons alone, into one final structure, and is the coefficient over √(3kT/m), with the density-of-states mass. It leaves out capture through excited or hydrogen-like states, other vibrations, Auger capture and light, so a real one can be far larger. The carrier is taken to be in its band, though many oxides trap holes by themselves. A host's atom between the sites, with an empty site beside it, has sometimes just swung aside by about 1 Å, with its bonds whole. A small v is a vacancy.", "notes_with_values_in_HSE06_unless_they_name_another_method": ["Some of these results are doubtful; see the notes after them."], "band_gap_eV": {"HSE06": 1.14, "DD-r²SCAN": 1.15, "HISS": 1.42, "r²SCAN": 0.77}, "level_above_valence_band_eV": {"HSE06": 0.92, "DD-r²SCAN": 0.97, "HISS": 1.05, "r²SCAN": 0.86}, "distance_between_the_minima_u½Å": {"HSE06": 1.64, "DD-r²SCAN": 1.6, "HISS": 1.21, "r²SCAN": 1.5}, "longest_move_of_an_atom_Å": {"HSE06": 0.1, "DD-r²SCAN": 0.09, "HISS": 0.06, "r²SCAN": 0.09}, "states": [{"charge": -1, "net_spin_μB": 2, "structure_in_HSE06": "One Co lies on a 4-fold site of Si, with 4 Si at 2.32 Å.", "relaxation_energy_eV": {"HSE06": 0.12, "DD-r²SCAN": 0.12, "HISS": 0.11, "r²SCAN": 0.1}, "phonon_energy_meV": {"HSE06": 19, "DD-r²SCAN": 20, "HISS": 26, "r²SCAN": 20}, "Huang_Rhys_factor": {"HSE06": 6.0, "DD-r²SCAN": 5.9, "HISS": 4.5, "r²SCAN": 4.9}}, {"charge": -2, "net_spin_μB": 3, "structure_in_HSE06": "One Co lies on a 4-fold site of Si, with 4 Si at 2.31 Å.", "relaxation_energy_eV": {"HSE06": 0.12, "DD-r²SCAN": 0.12, "HISS": 0.11, "r²SCAN": 0.11}, "phonon_energy_meV": {"HSE06": 19, "DD-r²SCAN": 20, "HISS": 26, "r²SCAN": 20}, "Huang_Rhys_factor": {"HSE06": 6.2, "DD-r²SCAN": 6.1, "HISS": 4.4, "r²SCAN": 5.4}}], "electron_capture": {"reaction": "Co_Si(-1) + e⁻ → Co_Si(-2)", "centre": "repulsive", "energy_released_eV": {"HSE06": 0.22, "DD-r²SCAN": 0.18, "HISS": 0.37, "r²SCAN": -0.09}, "barrier_on_the_curves_eV": {"HSE06": 0.02, "DD-r²SCAN": 0.01, "HISS": 0.15, "r²SCAN": 0.09}, "Marcus's_barrier_eV": {"HSE06": 0.02, "DD-r²SCAN": 0.01, "HISS": 0.14, "r²SCAN": 0.09}, "emitted_light_eV": {"HSE06": 0.11, "DD-r²SCAN": 0.06, "HISS": 0.26}, "its_width_at_0_K_eV": {"HISS": 0.13}, "absorbed_light_that_frees_the_carrier_eV": {"HSE06": 0.34, "DD-r²SCAN": 0.3, "HISS": 0.48}, "direct_multiphonon_cross_section_at_300_K_cm²": {"HSE06": 2.6e-18, "HISS": 2.1e-19, "r²SCAN": 1.1e-18}, "its_range_among_the_hybrids_in_decades": 1.1, "in_HSE06": {"coupling_eV_per_u½Å": 0.0061, "coupling_taken_at": "Co_Si(-1)", "Sommerfeld_factor_at_300_K": 0.034, "coefficient_at_300_K_cm³_per_s": 5.4e-11, "cross_section_cm²": {"150 K": 7e-19, "450 K": 4.2e-18}, "its_activation_energy_near_300_K_eV": 0.04}}, "hole_capture": {"reaction": "Co_Si(-2) + h⁺ → Co_Si(-1)", "centre": "attractive", "energy_released_eV": {"HSE06": 0.92, "DD-r²SCAN": 0.97, "HISS": 1.05, "r²SCAN": 0.86}, "barrier_rests_on_an_extended_curve_in": "HSE06, DD-r²SCAN, HISS and r²SCAN", "barrier_on_the_curves_eV": {"HSE06": 1.44, "DD-r²SCAN": 1.56, "HISS": 2.08, "r²SCAN": 1.95}, "Marcus's_barrier_eV": {"HSE06": 1.35, "DD-r²SCAN": 1.5, "HISS": 1.94, "r²SCAN": 1.42}, "emitted_light_eV": {"HSE06": 0.8, "DD-r²SCAN": 0.85, "HISS": 0.94, "r²SCAN": 0.76}, "its_width_at_0_K_eV": {"HSE06": 0.11, "DD-r²SCAN": 0.11, "HISS": 0.13, "r²SCAN": 0.09}, "absorbed_light_that_frees_the_carrier_eV": {"HSE06": 1.04, "DD-r²SCAN": 1.09, "HISS": 1.17}, "doubts_on_the_cross_section": "In HSE06 the capture releases over three times its relaxation energy, where one vibration gives far too little, and other routes usually take over. An attractive centre often captures much faster through its hydrogen-like states.", "direct_multiphonon_cross_section_at_300_K_cm²": {"HSE06": "under 1e-24", "DD-r²SCAN": "under 1e-24", "HISS": "under 1e-24", "r²SCAN": "under 1e-24"}, "in_HSE06": {"coupling_eV_per_u½Å": 0.02, "coupling_taken_at": "Co_Si(-1)", "Sommerfeld_factor_at_300_K": 14.0}}, "agreement_between_methods": {"the_level_lies": {"in the gap's upper half": "HSE06, DD-r²SCAN and HISS", "outside the gap": "r²SCAN"}, "the_lower_barrier_on_the_curves_is": {"the electron's": "HSE06, DD-r²SCAN, HISS and r²SCAN"}, "the_electron's_capture_is": {"inverted": "HSE06, DD-r²SCAN and HISS", "not inverted": "r²SCAN"}, "the_hole's_capture_is": {"inverted": "HSE06, DD-r²SCAN, HISS and r²SCAN"}, "range_of_λ_among_the_hybrids_as_percent_of_its_mean": 5}, "atoms_in_HSE06": {"orbital_that_takes_the_carrier": "By Löwdin's projections at x = 0.5 and one k-point, which can make like atoms differ, it has 15% on Si1 (mostly p), 13% on Si3 (mostly p), 11% on Si2 (mostly p), 9% on Si4 (mostly p) and 9% on Co1 (mostly d), and 8% on the half of the atoms that is furthest from the defect.", "bonds_and_near_distances_that_change_most_Å_from_-1_to_-2": ["Si5–Si3 2.370 → 2.345", "Si6–Si4 2.369 → 2.345", "Si7–Si2 2.368 → 2.345", "Si9–Si4 2.368 → 2.345", "Si8–Si1 2.367 → 2.345", "Si10–Si3 2.366 → 2.345"], "columns": "atom | place at x = 0, in Å from the defect's middle | move to x = 1, in Å | moments at x = 0 and 1, in μB", "nearest_atoms": ["Co1 | 0.00 0.00 0.00 | 0.00 0.00 0.00 | 1.97 2.26", "Si1 | -1.26 -1.38 1.37 | -0.07 0.04 -0.04 | -0.01 0.06", "Si2 | 1.26 1.38 1.37 | 0.07 -0.04 -0.04 | -0.01 0.06", "Si3 | 1.26 -1.37 -1.38 | 0.08 0.04 0.04 | -0.02 0.06", "Si4 | -1.26 1.37 -1.38 | -0.08 -0.04 0.04 | -0.02 0.06", "Si5 | 2.67 -2.70 -0.03 | 0.04 -0.01 -0.01 | 0.00 0.02", "Si6 | -2.67 2.70 -0.02 | -0.04 0.01 -0.01 | 0.00 0.02", "Si7 | 2.67 0.03 2.70 | 0.04 0.01 0.01 | 0.00 0.02", "Si8 | -2.68 -0.02 2.70 | -0.04 -0.01 0.01 | 0.00 0.02", "Si9 | -2.67 0.02 -2.71 | -0.04 0.01 -0.01 | 0.00 0.02", "Si10 | 2.68 -0.02 -2.71 | 0.04 -0.01 -0.01 | 0.00 0.02"]}, "curves_in_HSE06": {"columns": "x | Q in u½Å | the cell's energy in eV above its own minimum, of Co_Si(-1) | of Co_Si(-2). Brackets mark a point that the curve leaves out, as one charge's electrons are changing their state there or before it, and a dash one that wasn't obtained.", "points": ["-4.46 | -7.30 | 2.597 | –", "-3.29 | -5.39 | 1.403 | (2.120)", "-2.18 | -3.58 | 0.608 | 1.210", "-1.08 | -1.77 | 0.146 | 0.517", "0.00 | 0.00 | 0.000 | 0.119", "0.25 | 0.41 | 0.008 | 0.067", "0.50 | 0.82 | 0.030 | 0.030", "0.75 | 1.23 | 0.067 | 0.007", "1.00 | 1.64 | 0.117 | 0.000", "2.09 | 3.42 | (0.217) | 0.139", "3.25 | 5.33 | – | 0.600", "4.44 | 7.27 | – | 1.400", "5.69 | 9.32 | – | 2.599"]}, "host_crystal": {"primitive_cell_Å": ["0.0000 2.7221 -2.7221", "-2.7221 -2.7221 0.0000", "0.0000 2.7221 2.7221"], "supercell_matrix": [[-3, -6, -3], [-3, 0, 3], [-3, 0, -3]], "nearest_image_Å": 16.3, "means_over_directions_in_HSE06": {"optical_permittivity": 11.22, "static_permittivity": 11.2}, "masses_of_one_band_and_valley_in_HSE06": {"electron": {"density_of_states": 0.32, "harmonic_mean": 0.26}, "hole": {"density_of_states": 0.57, "harmonic_mean": 0.22}}}, "notes_on_the_results": {"notes_with_values_in_HSE06_unless_they_name_another_method": ["In r²SCAN the level lies outside the gap, so one of the two charges would give up its carrier to a band."]}, "run_times": ["HSE06 relaxation and search for lower electronic states in our DFT code, 3 runs (216 atoms): 49 to 91 s each on one H200.", "HSE06 in our DFT code: both charges' relaxations, the points of both curves, and the searches for lower electronic states (216 atoms): 679 s on one H200.", "HSE06 relaxation of the perfect supercell, and band edges in the primitive cell, in our DFT code (216 atoms): 16 s on one H200.", "HSE06 electron–phonon couplings with the band edges in our DFT code (216 atoms): 254 s on one H200.", "DD-r²SCAN in our DFT code: both charges' relaxations, the points of both curves, and the searches for lower electronic states (216 atoms): 994 s on one H200.", "DD-r²SCAN relaxation of the perfect supercell, and band edges in the primitive cell, in our DFT code (216 atoms): 21 s on one H200.", "HISS in our DFT code: both charges' relaxations, the points of both curves, and the searches for lower electronic states (216 atoms): 893 s on one H200.", "HISS relaxation of the perfect supercell, and band edges in the primitive cell, in our DFT code (216 atoms): 29 s on one H200.", "r²SCAN in our DFT code: both charges' relaxations, the points of both curves, and the searches for lower electronic states (216 atoms): 3,732 s on 32 vCPUs (AMD EPYC).", "r²SCAN relaxation of the perfect supercell, and band edges in the primitive cell, in our DFT code (216 atoms): 48 s on 32 vCPUs (AMD EPYC)."]}